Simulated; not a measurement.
{"formula": "Ag2Ga2Te3Se", "space_group": "C2", "property": "Seebeck coefficient against doping and temperature", "of": {"carriers": "electrons"}, "method": {"name": "Boltzmann equation at a constant relaxation time, on HSE06's bands with spin–orbit coupling, as our own script fitted them to its levels and r²SCAN's", "program": "The DFT code and BoltzTraP2 26.3.1", "known_error": "In our tests on 16 doped crystals with gaps under 1 eV in r²SCAN, it missed 66 measured coefficients by 20 μV/K in the median, and nine in ten by under 70."}, "notes": ["BoltzTraP2 interpolated the bands from 224 k-points that symmetry leaves distinct, and misses further points near the edges by about 1 meV.", "Each mass is that of one parabolic band with as many electrons and the same conductivity or Seebeck coefficient.", "The values without an axis are for grains of all orientations side by side. In so low a symmetry the axes are the conductivity's principal ones, which are found anew at each doping and temperature.", "While one sign of carrier conducts, the coefficient depends on how the relaxation time changes with energy, and not on its length. The second set of values has scattering in proportion to the density of states, which in doped crystals missed measurements by more, nearly always falling short, and sometimes had the wrong sign.", "Doping only moves the Fermi level in the static crystal's bands, which is crude at 10²¹ per cm³. Phonon drag and polarons are left out, and whether the crystal can be so doped or so heated isn't calculated.", "The remaining notes are on the crystal's structure and ground state.", "r²SCAN+rVV10 puts Cu's and Ag's filled d levels too high, so such a compound's gap is typically 0.6 to 1.1 eV too narrow, and can close.", "With spin–orbit coupling a gap in r²SCAN+rVV10 is usually too narrow, so it needn't be nearer the real one than the gap without."], "caution": "Some of these results are doubtful; see the notes after them.", "structure": {"cell": {"a": 13.197, "b": 6.291, "c": 6.198, "beta": 117.02}, "sites": [["Ag", "4c", 0.1179, 0, 0.857], ["Ga", "4c", 0.1218, 0.4778, 0.3822], ["Te", "2a", 0, 0.7118, 0], ["Te", "4c", 0.2499, 0.7345, 0.7341], ["Se", "2b", 0, 0.2663, 0.5]], "relaxed_in": "r²SCAN+rVV10", "starting_structure": "a calculated one from the Open Quantum Materials Database"}, "values": {"net_doping_per_cm3": [1e+18, 1e+19, 1e+20, 1e+21], "seebeck_coefficient_microvolt_per_K": {"300 K": [-209, -71, -23, null], "600 K": [-300, -131, -54, null], "900 K": [-362, -182, -89, null]}, "seebeck_coefficient_with_scattering_by_density_of_states_microvolt_per_K": {"300 K": [-158, -35, 9, null], "600 K": [-239, -75, 17, null], "900 K": [-292, -112, 10, null]}, "seebeck_coefficient_by_axis_microvolt_per_K": {"best conducting": {"300 K": [-209, -71, -23, null], "600 K": [-300, -131, -55, null], "900 K": [-362, -183, -90, null]}, "second": {"300 K": [-209, -70, -23, null], "600 K": [-300, -130, -56, null], "900 K": [-361, -180, -94, null]}, "third": {"300 K": [-209, -71, -22, null], "600 K": [-301, -132, -50, null], "900 K": [-363, -184, -83, null]}}, "conductivity_over_relaxation_time_1e18_per_ohm_m_s": {"300 K": [0.25, 2.1, 12, null], "600 K": [0.22, 2.0, 12, null], "900 K": [0.19, 1.8, 11, null]}, "conductivity_over_relaxation_time_by_axis_1e18_per_ohm_m_s": {"best conducting": {"300 K": [0.27, 2.3, 13, null], "600 K": [0.24, 2.1, 13, null], "900 K": [0.21, 1.9, 12, null]}, "second": {"300 K": [0.24, 2.0, 11, null], "600 K": [0.21, 1.9, 11, null], "900 K": [0.19, 1.7, 11, null]}, "third": {"300 K": [0.23, 2.0, 11, null], "600 K": [0.21, 1.8, 11, null], "900 K": [0.18, 1.7, 10, null]}}, "undoped_seebeck_coefficient_microvolt_per_K": {"600 K": -605, "900 K": -407}, "undoped_seebeck_coefficient_with_scattering_by_density_of_states_microvolt_per_K": {"600 K": -928, "900 K": -628}, "undoped_seebeck_coefficient_by_axis_microvolt_per_K": {"best conducting": {"600 K": -570, "900 K": -422}, "second": {"600 K": -614, "900 K": -384}, "third": {"600 K": -637, "900 K": -415}}, "undoped_conductivity_over_relaxation_time_1e18_per_ohm_m_s": {"600 K": 4.7e-05, "900 K": 0.0035}, "undoped_conductivity_over_relaxation_time_by_axis_1e18_per_ohm_m_s": {"best conducting": {"600 K": 5.2e-05, "900 K": 0.0037}, "second": {"600 K": 4.7e-05, "900 K": 0.0034}, "third": {"600 K": 4.4e-05, "900 K": 0.0032}}, "undoped_carriers_of_each_sign_per_cm3": {"600 K": 170000000000000.0, "900 K": 1.4e+16}, "fermi_level_above_the_conduction_band_bottom_eV": {"300 K": [0.01, 0.14, 0.49, null], "600 K": [-0.04, 0.12, 0.47, null], "900 K": [-0.13, 0.08, 0.43, null]}, "conductivity_mass_in_electron_masses": {"300 K": [0.11, 0.13, 0.23, null], "600 K": [0.13, 0.14, 0.24, null], "900 K": [0.15, 0.16, 0.26, null]}, "seebeck_mass_in_electron_masses": {"300 K": [0.1, 0.11, 0.16, null], "600 K": [0.11, 0.12, 0.19, null], "900 K": [0.12, 0.13, 0.23, null]}, "highest_power_factor_over_relaxation_time_1e10_W_per_m_K2_s": {"300 K": 1.2, "600 K": 3.8, "900 K": 11}, "doping_at_that_power_factor_per_cm3": {"300 K": 3e+18, "600 K": 1e+20, "900 K": 1e+20}, "seebeck_coefficient_at_that_power_factor_microvolt_per_K": {"300 K": -131, "600 K": -55, "900 K": -89}, "with_a_coefficient_of_at_least_100_microvolt_per_K": {"highest_power_factor_over_relaxation_time_1e10_W_per_m_K2_s": {"600 K": 3.4, "900 K": 6.8}, "doping_at_that_power_factor_per_cm3": {"600 K": 9e+18, "900 K": 5e+19}, "seebeck_coefficient_at_that_power_factor_microvolt_per_K": {"600 K": -135, "900 K": -100}}, "gap_of_these_bands_eV": 1.11}, "ground_state": {"method": "r²SCAN+rVV10", "program": "dft", "energy_above_hull_meV_per_atom": 9, "magnetic_order": "none"}, "notes_on_the_results": {"notes": ["The bands are r²SCAN's, corrected by a fit to HSE06's own levels at 37 k-points. Near the edges the fit misses a point that is left out of it by about 3 meV, on average.", "The bands have a gap of 1.11 eV, against a gap of 0.66 eV in r²SCAN with spin–orbit coupling.", "Within 0.3 eV of their bottom, the conduction bands have minima at Γ (one valley).", "The undoped values hang on the gap, and the coefficient above all on the assumption that electrons and holes have the same relaxation time. At 600 and 900 K they hold only for a perfect crystal, since a real one's defects can outnumber so few carriers. At 600 K the coefficient can be tens of μV/K off, since the sums count no state over 18 kT from the Fermi level. At 300 K the gap is too wide for the sums to give them.", "A null Seebeck coefficient at one doping is where the Fermi level would lie over 0.5 eV beyond the gap, which wasn't calculated.", "The highest power factor is sought among the dopings of 10¹⁷ to 10²¹ per cm³ that give the coefficient the carriers' own sign, and leave the Fermi level within 0.5 eV of the gap. At 600 and 900 K it is still rising at one of those limits. At 600 and 900 K its coefficient is under 100 μV/K in size, so the carriers' own conduction of heat would leave a poor thermoelectric."]}, "run_times": {"this_property": ["r²SCAN single point, 2 runs (8 atoms): 12 s (48 k-points) and 27 s (180 k-points) on 4 vCPUs (AMD EPYC).", "r²SCAN single point with band energies (8 atoms, 120 k-points, bands at 157 k-points): 16 s on 16 vCPUs (AMD EPYC).", "r²SCAN single point with band energies (8 atoms, 120 k-points, bands at 5 k-points): 22 s on 4 vCPUs (AMD EPYC).", "r²SCAN+SOC single point with band energies, 6 runs (8 atoms, 75 k-points): from 19 s (bands at 7 k-points) to 57 s (bands at 105 k-points) on 16 vCPUs (AMD EPYC), summing to 3.4 min.", "Gaussian-process model of a hybrid's correction to the bands, 3 runs: 1 s each on 4 vCPUs (AMD EPYC), summing to 3 s.", "HSE06+SOC single point with band energies, 2 runs (8 atoms, 16 k-points, light settings): 4.3 min (bands at 18 k-points) and 4.3 min (bands at 12 k-points) on 16 vCPUs (AMD EPYC).", "BoltzTraP2, band interpolation and Boltzmann transport (8 atoms, 10 bands, 224 irreducible k-points): 17 s on 4 vCPUs (AMD EPYC).", "BoltzTraP2, band interpolation and search for valleys (8 atoms, 10 bands, 224 irreducible k-points): 13 s on 4 vCPUs (AMD EPYC).", "Together these used 3.4 vCPU-hours."]}}